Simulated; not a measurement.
{"series": "The ions of IrMe₃₋ₙFₙ, in the gas", "what_changes": "the number of Me ligands that F replaces, n", "about": "These values are gathered from the members' own records, and the series may have further members that aren't given here. A pair of members is compared in the methods that have both. The methods disagree on it if two put it in opposite orders, each by more than any stated margin, and it's otherwise too close to tell if one is within that margin. Signs are counted likewise. A percentage is null where the mean size is within the margin. Agreement between methods doesn't show that they're right.", "quantities": [{"quantity": "the vertical ionisation energy, in eV", "methods_and_checks": ["Single points in PySCF, in a triple-zeta basis with diffuse functions (quadruple zeta for CCSD(T)), on ωB97X-D3(BJ) structures, with a shared spin–orbit shift and, unless the value is vertical, zero-point energy. A member may never have been made. The check that follows covers only the members that are marked as within it. On 24 measured vertical ionisation energies of transition metals' compounds (d⁰ and d¹⁰ halides and oxides, metallocenes and two carbonyls), ωB97M-V is off by a mean of 0.22 eV (2.3%), which passes the limit of 5% that was set beforehand, as do its trends."], "members": [{"member": "IrMe3", "ωB97M-V": 7.53, "PBE0-D3(BJ)": 7.45, "r²SCAN-D4": 7.4, "B2GP-PLYP-D3(BJ)": 7.57, "CCSD(T)": 7.64}, {"member": "IrMeF2", "ωB97M-V": 9.92, "PBE0-D3(BJ)": 9.8, "r²SCAN-D4": 9.7, "B2GP-PLYP-D3(BJ)": 9.93, "CCSD(T)": 9.96}, {"member": "IrF3", "note": "In B2GP-PLYP-D3(BJ), IrF3⁺ at the neutral's structure slid away from the electronic state that it started in.", "ωB97M-V": 11.21, "PBE0-D3(BJ)": 11.05, "r²SCAN-D4": 10.76, "B2GP-PLYP-D3(BJ)": 11.14, "CCSD(T)": 11.19}], "agreement": {"margin": 0.05, "all methods": {"on_each_member's_sign": {"agree": 3, "disagree": 0}, "on_each_pair's_order": {"agree": 3, "disagree": 0}}, "PBE0-D3(BJ) against ωB97M-V": {"on_each_member's_sign": {"agree": 3, "disagree": 0}, "on_each_pair's_order": {"agree": 3, "disagree": 0}, "mean_difference": -0.12, "mean_absolute_difference_as_percent_of_the_mean_size": 1.3, "mean_absolute_difference_in_changes_between_members_as_percent_of_their_mean_size": 2.2}, "r²SCAN-D4 against ωB97M-V": {"on_each_member's_sign": {"agree": 3, "disagree": 0}, "on_each_pair's_order": {"agree": 3, "disagree": 0}, "mean_difference": -0.267, "mean_absolute_difference_as_percent_of_the_mean_size": 2.8, "mean_absolute_difference_in_changes_between_members_as_percent_of_their_mean_size": 8.7}, "B2GP-PLYP-D3(BJ) against ωB97M-V": {"on_each_member's_sign": {"agree": 3, "disagree": 0}, "on_each_pair's_order": {"agree": 3, "disagree": 0}, "mean_difference": -0.00667, "mean_absolute_difference_as_percent_of_the_mean_size": 0.4, "mean_absolute_difference_in_changes_between_members_as_percent_of_their_mean_size": 3.0}, "CCSD(T) against ωB97M-V": {"on_each_member's_sign": {"agree": 3, "disagree": 0}, "on_each_pair's_order": {"agree": 3, "disagree": 0}, "mean_difference": 0.0433, "mean_absolute_difference_as_percent_of_the_mean_size": 0.6, "mean_absolute_difference_in_changes_between_members_as_percent_of_their_mean_size": 3.5}}}, {"quantity": "the adiabatic ionisation energy, in eV", "methods_and_checks": ["Single points in PySCF, in a triple-zeta basis with diffuse functions (quadruple zeta for CCSD(T)), on ωB97X-D3(BJ) structures, with a shared spin–orbit shift and, unless the value is vertical, zero-point energy. A member may never have been made. Each ion has the lowest form that any start reached. Other isomers weren't searched for, and may lie lower. The check that follows covers only the members that are marked as within it. On 23 measured adiabatic ionisation energies of transition metals' compounds (small oxides, carbonyls, Cp compounds and three monofluorides), ωB97M-V is off by a mean of 0.22 eV (2.9%), which passes the limit of 5% that was set beforehand, as do its trends."], "members": [{"member": "IrMe3", "ωB97M-V": 7.51, "PBE0-D3(BJ)": 7.41, "r²SCAN-D4": 7.35, "B2GP-PLYP-D3(BJ)": 7.53, "CCSD(T)": 7.6}, {"member": "IrMeF2", "ωB97M-V": 9.85, "PBE0-D3(BJ)": 9.71, "r²SCAN-D4": 9.64, "B2GP-PLYP-D3(BJ)": 9.85, "CCSD(T)": 9.88}, {"member": "IrF3", "note": "The methods disagree on the spin of IrF3⁺: the quartet is lower in PBE0-D3(BJ) and r²SCAN-D4, by up to 0.18 eV. The relaxed IrF3⁺ is taken as the doublet in every method.", "ωB97M-V": 10.84, "PBE0-D3(BJ)": 10.74, "r²SCAN-D4": 10.63, "B2GP-PLYP-D3(BJ)": 10.74, "CCSD(T)": 10.83}], "agreement": {"margin": 0.05, "all methods": {"on_each_member's_sign": {"agree": 3, "disagree": 0}, "on_each_pair's_order": {"agree": 3, "disagree": 0}}, "PBE0-D3(BJ) against ωB97M-V": {"on_each_member's_sign": {"agree": 3, "disagree": 0}, "on_each_pair's_order": {"agree": 3, "disagree": 0}, "mean_difference": -0.113, "mean_absolute_difference_as_percent_of_the_mean_size": 1.2, "mean_absolute_difference_in_changes_between_members_as_percent_of_their_mean_size": 1.2}, "r²SCAN-D4 against ωB97M-V": {"on_each_member's_sign": {"agree": 3, "disagree": 0}, "on_each_pair's_order": {"agree": 3, "disagree": 0}, "mean_difference": -0.193, "mean_absolute_difference_as_percent_of_the_mean_size": 2.1, "mean_absolute_difference_in_changes_between_members_as_percent_of_their_mean_size": 1.5}, "B2GP-PLYP-D3(BJ) against ωB97M-V": {"on_each_member's_sign": {"agree": 3, "disagree": 0}, "on_each_pair's_order": {"agree": 3, "disagree": 0}, "mean_difference": -0.0267, "mean_absolute_difference_as_percent_of_the_mean_size": 0.4, "mean_absolute_difference_in_changes_between_members_as_percent_of_their_mean_size": 3.6}, "CCSD(T) against ωB97M-V": {"on_each_member's_sign": {"agree": 3, "disagree": 0}, "on_each_pair's_order": {"agree": 3, "disagree": 0}, "mean_difference": 0.0367, "mean_absolute_difference_as_percent_of_the_mean_size": 0.5, "mean_absolute_difference_in_changes_between_members_as_percent_of_their_mean_size": 3.0}}}, {"quantity": "the adiabatic electron affinity, in eV", "methods_and_checks": ["Single points in PySCF, in a triple-zeta basis with diffuse functions (quadruple zeta for CCSD(T)), on ωB97X-D3(BJ) structures, with a shared spin–orbit shift and, unless the value is vertical, zero-point energy. A member may never have been made. Each ion has the lowest form that any start reached. Other isomers weren't searched for, and may lie lower. The check that follows covers only the members that are marked as within it. On 36 measured adiabatic electron affinities of transition metals' compounds (mostly oxides and carbonyls, with only two halides), ωB97M-V is off by a mean of 0.20 eV (9.8%), which passes the limit of 12% that was set beforehand, as do its trends."], "members": [{"member": "IrMe3", "ωB97M-V": 0.59, "PBE0-D3(BJ)": 0.43, "r²SCAN-D4": 0.4, "B2GP-PLYP-D3(BJ)": 0.41, "CCSD(T)": 0.57}, {"member": "IrMeF2", "ωB97M-V": 2.24, "PBE0-D3(BJ)": 2.1, "r²SCAN-D4": 2.0, "B2GP-PLYP-D3(BJ)": 2.23, "CCSD(T)": 2.25}, {"member": "IrF3", "note": "The doublet of IrF3⁻ lies too close to its quartet to be sure of its spin.", "ωB97M-V": 2.95, "PBE0-D3(BJ)": 2.83, "r²SCAN-D4": 2.77, "B2GP-PLYP-D3(BJ)": 2.95, "CCSD(T)": 3.01}], "agreement": {"margin": 0.05, "all methods": {"on_each_member's_sign": {"agree": 3, "disagree": 0}, "on_each_pair's_order": {"agree": 3, "disagree": 0}}, "PBE0-D3(BJ) against ωB97M-V": {"on_each_member's_sign": {"agree": 3, "disagree": 0}, "on_each_pair's_order": {"agree": 3, "disagree": 0}, "mean_difference": -0.14, "mean_absolute_difference_as_percent_of_the_mean_size": 7.3, "mean_absolute_difference_in_changes_between_members_as_percent_of_their_mean_size": 1.7}, "r²SCAN-D4 against ωB97M-V": {"on_each_member's_sign": {"agree": 3, "disagree": 0}, "on_each_pair's_order": {"agree": 3, "disagree": 0}, "mean_difference": -0.203, "mean_absolute_difference_as_percent_of_the_mean_size": 10.6, "mean_absolute_difference_in_changes_between_members_as_percent_of_their_mean_size": 2.5}, "B2GP-PLYP-D3(BJ) against ωB97M-V": {"on_each_member's_sign": {"agree": 3, "disagree": 0}, "on_each_pair's_order": {"agree": 3, "disagree": 0}, "mean_difference": -0.0633, "mean_absolute_difference_as_percent_of_the_mean_size": 3.3, "mean_absolute_difference_in_changes_between_members_as_percent_of_their_mean_size": 7.6}, "CCSD(T) against ωB97M-V": {"on_each_member's_sign": {"agree": 3, "disagree": 0}, "on_each_pair's_order": {"agree": 3, "disagree": 0}, "mean_difference": 0.0167, "mean_absolute_difference_as_percent_of_the_mean_size": 1.6, "mean_absolute_difference_in_changes_between_members_as_percent_of_their_mean_size": 3.4}}}, {"quantity": "the peak of the total cross section for ionisation by electrons, in Å²", "methods_and_checks": ["The binary-encounter-Bethe (BEB) model, on PySCF's Hartree–Fock orbitals with its threshold moved to DFT's ionisation energy, or on G₀W₀'s levels from ωB97X-D3(BJ). Both have core potentials beyond Ne. On 1 measured peak cross section of a transition metal's compound, BEB on Hartree–Fock's levels is off by 0.30 Å² (2.0%), but that is too few to judge."], "members": [{"member": "IrMe3", "BEB on Hartree–Fock's levels": 16.1, "BEB on G₀W₀'s levels": 18.7}, {"member": "IrMeF2", "BEB on Hartree–Fock's levels": 9.41, "BEB on G₀W₀'s levels": 11.5}, {"member": "IrF3", "BEB on Hartree–Fock's levels": 7.19, "BEB on G₀W₀'s levels": 9.1}], "agreement": {"BEB on G₀W₀'s levels against BEB on Hartree–Fock's levels": {"on_each_member's_sign": {"agree": 3, "disagree": 0}, "on_each_pair's_order": {"agree": 3, "disagree": 0}, "mean_difference": 2.2, "mean_absolute_difference_as_percent_of_the_mean_size": 20.2, "mean_absolute_difference_in_changes_between_members_as_percent_of_their_mean_size": 7.7}}}, {"quantity": "the mean static electronic polarisability, in Å³", "methods_and_checks": ["ωB97M-V without its VV10 term, in PySCF, with all electrons in x2c-TZVPPall and diffuse functions. The polarisability is the electronic part alone, from the dipole in small static fields. The check that follows covers only the members that are marked as within it. On 16 measured polarisabilities (of hydrides, halides, three metallocenes and OsO4), ωB97M-V is off by a mean of 0.31 Å³ (3.6%), which passes the limit of 6% that was set beforehand, as do its trends."], "members": [{"member": "IrMe3", "ωB97M-V": 12.7}, {"member": "IrMeF2", "ωB97M-V": 7.69}, {"member": "IrF3", "ωB97M-V": 5.58}]}]}